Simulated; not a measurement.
{"formula": "Y2Zn5Ga", "space_group": "Cmcm", "property": "Bader charges", "method": {"name": "r²SCAN, with Bader's analysis of the density", "program": "our DFT code", "known_error": "In our tests on over 100 crystals, our DFT code's and VASP's mean charges of an element differed by 0.01 e in the median, and by about 0.3 e at most, in perchlorates, where our DFT code's match a calculation with all the electrons."}, "notes": ["Sites are numbered by element in the order of the structure's list, and are given only where an element's atoms differ by 0.05 e or more.", "A Bader charge is not an oxidation state: in a salt it's usually smaller, and in an alloy it also counts how the atoms share the space.", "Our own script averages the atoms' charges, and gives any maximum of the density on a bond between two like atoms of a non-metal or metalloid to those atoms.", "Electrons between the atoms, as in an electride, count as an atom's unless the density has a maximum there."], "structure": {"cell": {"a": 4.281, "b": 15.768, "c": 8.767}, "sites": [["Y", "4a", 0, 0, 0], ["Y", "4c", 0, 0.1998, 0.25], ["Zn", "4c", 0, 0.399, 0.25], ["Zn", "8f", 0, 0.1875, 0.6074], ["Zn", "8f", 0, 0.351, 0.5215], ["Ga", "4c", 0, 0.5545, 0.25]], "relaxed_in": "r²SCAN", "starting_structure": "a calculated one from the Alexandria database"}, "values": {"mean_charges_e": {"Y": 1.66, "Zn": -0.46, "Ga": -1.04}, "charges_of_unlike_sites_e": {"Y1": 1.68, "Y2": 1.63, "Zn1": -0.26, "Zn2": -0.48, "Zn3": -0.53}, "mean_basin_volumes_Å3": {"Y": 16.4, "Zn": 18.0, "Ga": 25.3}}, "ground_state": {"method": "r²SCAN", "program": "our DFT code", "energy_above_hull_meV_per_atom": 9, "magnetic_order": "none"}, "run_times": {"this_property": ["Our DFT code, r²SCAN single point with Bader charges (16 atoms, 288 k-points): 24 s on 16 vCPUs (AMD EPYC)."]}}